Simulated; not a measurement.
{"formula": "Na4Pd3O8", "space_group": "R-3m", "property": "relaxed structure and formation energy", "method": {"name": "r²SCAN", "program": "dft", "known_error": "On oxides and halides in our tests, it missed measured formation enthalpies by 0.07 eV per atom and volumes by 1% on average. Its competing phases and elements may have used any of our builds. Put on one zero, their energies agreed within 0.13 meV per atom in nine of ten, but about one magnetic run in fifty ended in another state."}, "notes": ["A learned potential took the relaxation's first steps, and DFT finished it. No distortion of lower symmetry was looked for, except any that an order of spins or orbitals brings, so the crystal may be unstable against one.", "The hull is built from a list of measured and predicted phases of these elements, in the same method. Most of those were relaxed by a learned potential and then loosely by DFT, which in a few left the potential's cell as it was.", "In our tests the cohesive energies of 22 transition metals missed by 0.4 eV per atom on average, and a compound carries its elements' errors in proportion.", "A label such as Na1 counts that element's sites, in the structure's order.", "The formation energy is relative to bcc Na, fcc Pd (ferromagnetic in r²SCAN, unlike the real metal; the moments lower that metal by about 10 meV per Pd atom) and O₂ molecules.", "Our list of phases has no other structure of this formula, so none was compared.", "In our tests on compounds of Rh, Ir, Pd, Pt or Au with oxygen or a halogen, the gap in r²SCAN was typically 30 to 50% narrower than HSE06's, which may itself be too wide."], "structure": {"cell": {"a": 6.114, "c": 17.065}, "sites": [["Na", "3a", 0, 0, 0], ["Na", "3b", 0, 0, 0.5], ["Na", "6c", 0, 0, 0.3544], ["Pd", "9d", 0.5, 0, 0.5], ["O", "6c", 0, 0, 0.2238], ["O", "18h", 0.1526, 0.8474, 0.1011]], "relaxed_in": "r²SCAN", "before_relaxation": {"source": "a calculated one from the Alexandria database", "space_group": "R-3m", "cell": {"a": 6.224, "c": 17.283}, "sites": [["Na", "3a", 0, 0, 0], ["Na", "3b", 0, 0, 0.5], ["Na", "6c", 0, 0, 0.3539], ["Pd", "9d", 0.5, 0, 0.5], ["O", "6c", 0, 0, 0.2234], ["O", "18h", 0.1526, 0.8474, 0.101]]}}, "values": {"formation_energy_eV_per_atom": -1.057, "energy_above_hull_meV_per_atom": 46, "cohesive_energy_eV_per_atom": 3.68, "band_gap_eV": 1.11, "gap_is_direct": true, "least_direct_gap_eV": 1.11, "density_g_per_cm3": 4.86, "volume_Å3_per_atom": 12.27, "magnetic_order": "none", "dimensions_of_bonding": 3, "is_polar": false, "nearest_neighbours_Å": {"Pd–O": 2.02, "Na–O": 2.22}, "neighbours": {"Na1": "6 O at 2.36 Å", "Na2": "6 O at 2.22 Å [NaO₆ octahedron, angles 83 to 97°]", "Na3": "4 O (1 at 2.23 and 3 at 2.35 Å) [NaO₄, with angles of 90 and 126°]", "Pd": "6 O (2 at 2.02 and 4 at 2.03 Å) [PdO₆ octahedron, angles 82 to 98°]", "O1": "3 Pd at 2.02 Å and 1 Na at 2.23 Å", "O2": "2 Pd at 2.03 Å and 3 Na (1 at 2.22, 1 at 2.35 and 1 at 2.36 Å)"}, "shortest_distances_of_other_pairs_Å": {"Na–Na": 2.49, "Na–Pd": 3.06, "Pd–Pd": 3.06}, "lowest_mixture_of_other_formulas": [{"formula": "Na2PdO3", "space_group": "Fddd", "share_of_atoms": 0.6, "formation_energy_eV_per_atom": -1.252, "structure_is_by_analogy": true}, {"formula": "Na2Pd3O7", "space_group": "P-1", "share_of_atoms": 0.4, "formation_energy_eV_per_atom": -0.882, "structure_is_by_analogy": true}], "energy_above_that_mixture_meV_per_atom": 46}, "notes_on_the_results": {"notes": ["Through its 6 O, Na1 shares edges with 6 Pd, and corners with 12 Na (Na–O–Na 98 to 163°). Through its 6 O, Na2 shares faces with 2 Na, edges with 6 Pd, and corners with 6 Na (Na–O–Na 163°). Through its 4 O, Na3 shares a face with 1 Na, and corners with 3 Na (Na–O–Na 98°) and 9 Pd. Through its 6 O, Pd shares edges with 4 Na and 4 Pd, and corners with 6 Na.", "The relaxed crystal is itself among the listed phases, one from Alexandria.", "No moments survive from a start with parallel spins.", "The band gap is direct, at a point near k = (0, 0.42, 1.07). Here k is in the reciprocal axes of the conventional cell."]}, "run_times": {"relaxation_and_ground_state": ["The learned potential PET-MAD, first guess at the structure, which DFT may not use (15 atoms): 10 s on 4 vCPUs (Intel Xeon).", "r²SCAN single point, 2 runs (15 atoms): 17 s (4×4×4 k-mesh, spin-polarised) and 18 s (6×6×6 k-mesh) on 4 vCPUs (Intel Xeon).", "r²SCAN relaxation (15 atoms, 4×4×4 k-mesh, 5 steps): 15 s on 4 vCPUs (Intel Xeon).", "r²SCAN single point with band energies, 3 runs (15 atoms, 4×4×4 k-mesh): from 11 s (bands at 22 k-points) to 14 s (bands at 51 k-points) on 4 vCPUs (Intel Xeon), summing to 38 s.", "Together these used 6.5 vCPU-minutes."]}}